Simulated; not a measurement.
{"material": "amorphous Pb₅₀Bi₂₀Ba₁₀Te₂₀ oxide", "nominal_atomic_percent": {"Ba": 4.35, "Bi": 8.7, "O": 56.52, "Pb": 21.74, "Te": 8.7}, "how_its_cells_were_made": "The learned potential PET-MAD-S 1.6 cooled 6 melts of about 100 atoms (starting temperature 3900 to 4400 K) at 86 to 96 K/ps, with its pressure corrected to DFT's, to 45% of their starting temperature, and then to 300 K in a few ps. VASP, in r²SCAN+rVV10 without spin, then relaxed each glass's atoms and volume at 0 K. Springs kept the hot anions from pairing. So fast a quench leaves more disorder than a real glass has, and the composition may really crystallise or unmix.", "cell": "Number 5 of 6. One cell's values scatter about the glass's.", "atoms_in_the_cell": {"Ba": 4, "Bi": 10, "O": 57, "Pb": 22, "Te": 8}, "structure": {"method": "A learned potential's quench, last relaxed in r²SCAN+rVV10 by our DFT code.", "cubic_cell_side_angstrom": 12.861, "positions_angstrom": {"Ba": [[1.33, 0.36, 8.62], [10.64, 12.38, 6.9], [4.56, 8.06, 3.03], [6.9, 12.31, 6.9]], "Bi": [[11.44, 3.03, 9.04], [7.1, 8.75, 6.59], [2.22, 11.69, 11.81], [8.8, 5.52, 5.33], [8.16, 10.56, 10.22], [11.77, 6.18, 6.68], [3.98, 10.36, 5.99], [4.03, 1.79, 6.57], [9.94, 8.72, 7.97], [11.81, 4.77, 3.35]], "O": [[11.99, 4.6, 11.26], [10.87, 1.6, 10.56], [9.12, 7.49, 6.47], [5.94, 6.13, 4.44], [7.07, 9.37, 11.48], [2.32, 2.1, 0.8], [6.24, 6.53, 7.24], [4.28, 12.52, 6.38], [0.14, 5.03, 5.47], [12.56, 10.91, 8.05], [0.48, 0.12, 1.57], [8.75, 11.98, 11.75], [12.78, 6.72, 3.16], [2.5, 10.41, 7.94], [11.8, 1.98, 2.78], [10.19, 7.02, 9.38], [0.9, 3.91, 2.02], [12.47, 2.35, 0.21], [5.41, 10.02, 7.48], [4.65, 2.16, 12.19], [10.23, 4.79, 6.71], [2.63, 8.65, 1.09], [7.7, 3.65, 10.47], [6.36, 12.1, 0.33], [8.81, 10.42, 1.09], [1.16, 10.17, 10.4], [5.93, 1.71, 7.76], [8.67, 10.32, 6.87], [6.54, 8.81, 1.5], [4.11, 7.75, 5.77], [11.94, 1.55, 7.61], [2.0, 5.51, 10.25], [2.63, 6.22, 3.02], [1.66, 1.79, 3.45], [5.82, 10.43, 4.72], [4.27, 10.75, 2.19], [5.1, 4.73, 10.64], [12.84, 9.27, 1.84], [3.53, 12.15, 10.23], [3.35, 1.98, 8.53], [11.12, 5.6, 1.38], [12.66, 5.4, 8.42], [9.29, 3.56, 4.18], [0.66, 2.91, 9.43], [12.5, 12.72, 4.89], [10.34, 6.28, 4.17], [0.93, 0.32, 11.24], [8.78, 1.06, 8.24], [1.84, 1.24, 6.18], [9.79, 0.76, 4.67], [3.21, 5.46, 0.35], [7.87, 8.49, 8.66], [7.48, 11.93, 2.8], [6.49, 11.59, 9.57], [7.33, 6.18, 11.58], [2.12, 9.23, 3.78], [7.32, 1.82, 5.33]], "Pb": [[5.3, 12.25, 3.38], [1.51, 7.08, 4.72], [8.61, 1.31, 10.47], [3.72, 6.42, 11.28], [4.68, 10.2, 9.64], [1.91, 4.43, 8.32], [11.34, 12.61, 3.05], [1.82, 12.67, 4.49], [8.09, 6.16, 9.19], [1.3, 3.56, 11.56], [1.32, 6.67, 1.09], [5.14, 10.16, 0.24], [11.02, 7.76, 2.33], [11.82, 0.29, 12.2], [12.72, 2.25, 5.54], [7.73, 2.84, 7.43], [10.66, 3.94, 12.85], [12.32, 6.57, 10.34], [8.14, 8.16, 0.06], [7.85, 9.8, 3.17], [3.28, 4.21, 2.2], [4.98, 1.2, 9.94]], "Te": [[8.18, 12.18, 0.8], [8.52, 1.88, 3.9], [4.93, 6.06, 5.99], [0.93, 9.64, 8.62], [1.71, 9.97, 2.09], [3.94, 0.98, 0.6], [6.57, 4.44, 11.74], [0.62, 2.0, 1.87]]}}, "density": {"method": "The volume that VASP's r²SCAN+rVV10 gave after the learned potential's quench.", "known_error": "It was 4% from the measured density (root mean square) in 45 oxide glasses and dense films.", "g_per_cm3": 7.13}, "thermal_conductivity": {"method": "Calculated by the harmonic theory of Allen and Feldman, in r²SCAN+rVV10 without spin, by our plane-wave PAW DFT code. That relaxed the cell's atoms again at its volume, to 0.003 eV/Å, and found its force constants by perturbation theory, at 500 eV and Γ. They were interpolated to 4×4×4 wavevectors, with the long-ranged forces of the Born charges. A mode's diffusivity sums its couplings to the others by the heat flux, and we gave that sum's delta function a Gaussian's standard deviation of 0.61 meV, which is four spacings of the lower half of the modes. The modes have Bose–Einstein statistics, and the structure is frozen at every temperature. Anharmonicity, the long free paths of sound waves, any electrons' heat and a film's interfaces are left out.", "known_error": "It usually reads low, and it failed its check on films. For about 55 bulk oxide glasses at room temperature, it gave a median 0.8 of the measured value, and 0.65 to 1.1 for eight in ten. About a quarter of those were measured as diffusivities, which we multiplied by our own heat capacities. For 19 oxide and nitride films the median was 0.8 too, but that range was 0.5 to 1.6, and it predicted the changes between one laboratory's films no better than assuming none. In–Zn and In–Ga–Zn oxides read 0.45 to 0.75, and no oxide of Hf or Zr could be checked. Other temperatures are nearly unchecked, and the cold values can be much lower still, as Si₃N₄'s was at 100 K.", "cautions": ["Some of these results are doubtful; see the notes after them."], "at_300_k_w_per_m_k": 0.269, "along_x_y_and_z_at_300_k_w_per_m_k": [0.27, 0.229, 0.308], "by_temperature_w_per_m_k": {"100 K": 0.172, "150 K": 0.211, "200 K": 0.238, "250 K": 0.256, "300 K": 0.269, "400 K": 0.284, "500 K": 0.292, "600 K": 0.297}, "notes_on_the_results": {"cautions": ["In this cell, some interpolated modes away from Γ are imaginary, and are left out."]}}, "dielectric_response": {"method": "Perturbation theory in r²SCAN+rVV10 by our DFT code, on a shifted 2×2×2 mesh, with the ions' part from the harmonic modes at Γ. One soft mode can dominate that part in a cell.", "known_error": "These weren't themselves checked against measurements. In 356 oxide cells both constants were a median 2% above those of a method in VASP, whose static constant erred by about 25% against measured oxides. That one was 1.6 to 1.8 times too high for five of nine films with much La or Zr, and only 0.4 to 0.6 of the four highest measured constants, those of Nb₂O₅, SrTa₂O₆, LaLuO₃ and a bismuth borate.", "electronic_dielectric_constant": 4.56, "static_dielectric_constant": 20.0, "mean_born_charges_e": {"Ba": 2.74, "Bi": 3.64, "O": -2.3, "Pb": 2.72, "Te": 3.03}}, "run_times": ["r²SCAN+rVV10 relaxation, perturbation theory with a field and Allen–Feldman sums in our DFT code (101 atoms): 2,319 s on 16 vCPUs (AMD EPYC)."]}